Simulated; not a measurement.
{"formula": "BaGe2", "space_group": "I4_1/amd", "property": "formation and cohesive energy", "units": {"formation energy": "eV per atom", "cohesive energy": "eV per atom"}, "notes": ["The measured volume is a single paper's, mostly at room temperature, and other papers' can differ from it by 1 or 2%.", "These energies are for 0 K, without zero-point motion, and without spin–orbit coupling unless their method names it.", "The starting structure is a measured one from the Crystallography Open Database, with 6 atoms in the primitive cell.", "A method without structure_from relaxed the crystal itself. Its time sums all of its runs on this crystal, with any search of magnetic orders. A method with structure_from starts from that ground state, whose runs its time leaves out, and so does one with relaxed_again_from, which then relaxes the crystal by its own method. Runs on elements and free atoms, which many crystals share, are mostly left out too. Machines differ, so like runs' times can differ severalfold. K-points are counted before symmetry."], "calculated": {"the local density approximation": [{"method": "LDA", "program": "our DFT code", "notes": ["Its PAW files were made for PBE, and in tests two programs' LDA formation energies typically differed by 0.01 eV per atom, and by 0.02 in oxides."], "values": {"formation energy": -0.583}, "volume_above_measured_percent": -6.1, "vCPU_hours": 0.046, "longest_run": "Our DFT code, LDA relaxation (6 atoms, 243 k-points, 5 steps): 9 s on 4 vCPUs (AMD EPYC)"}], "GGAs": [{"method": "AM05", "program": "VASP 6.6.1", "values": {"formation energy": -0.527}, "volume_above_measured_percent": -2.4}, {"method": "BLYP", "program": "our DFT code", "values": {"formation energy": -0.499}, "volume_above_measured_percent": 11.2, "vCPU_hours": 0.051, "longest_run": "Our DFT code, BLYP single point with band energies (6 atoms, 243 k-points, bands at 127 k-points): 11 s on 4 vCPUs (AMD EPYC)"}, {"method": "PBE", "program": "VASP 6.6.1", "values": {"formation energy": -0.522}, "volume_above_measured_percent": 2.8}, {"method": "PBE", "program": "our DFT code", "values": {"formation energy": -0.522}, "volume_above_measured_percent": 2.8, "vCPU_hours": 0.05, "longest_run": "Our DFT code, PBE relaxation (6 atoms, 243 k-points, 5 steps): 10 s on 4 vCPUs (AMD EPYC)"}, {"method": "PBEsol", "program": "our DFT code", "values": {"formation energy": -0.566}, "volume_above_measured_percent": -3.0, "vCPU_hours": 0.046, "longest_run": "Our DFT code, PBEsol single point with band energies (6 atoms, 288 k-points, bands at 128 k-points): 10 s on 4 vCPUs (AMD EPYC)"}, {"method": "PBEsol", "program": "VASP 6.6.1", "values": {"formation energy": -0.563}, "volume_above_measured_percent": -2.8}, {"method": "revPBE", "program": "our DFT code", "values": {"formation energy": -0.497}, "volume_above_measured_percent": 5.7, "vCPU_hours": 0.05, "longest_run": "Our DFT code, revPBE relaxation (6 atoms, 243 k-points, 5 steps): 10 s on 4 vCPUs (AMD EPYC)"}, {"method": "RPBE", "program": "our DFT code", "values": {"formation energy": -0.488}, "volume_above_measured_percent": 6.8, "vCPU_hours": 0.05, "longest_run": "Our DFT code, RPBE relaxation (6 atoms, 243 k-points, 5 steps): 10 s on 4 vCPUs (AMD EPYC)"}], "GGAs with dispersion forces": [{"method": "BEEF-vdW", "program": "VASP 6.6.1", "values": {"formation energy": -0.515}, "volume_above_measured_percent": 4.9}, {"method": "optB86b-vdW", "program": "VASP 6.6.1", "values": {"formation energy": -0.582}, "volume_above_measured_percent": -0.5}, {"method": "optB88-vdW", "program": "VASP 6.6.1", "values": {"formation energy": -0.582}, "volume_above_measured_percent": 1.8}, {"method": "PBE+D3", "program": "our DFT code", "values": {"formation energy": -0.563}, "volume_above_measured_percent": -1.4, "vCPU_hours": 0.052, "longest_run": "Our DFT code, PBE+D3 relaxation (6 atoms, 243 k-points, 5 steps): 11 s on 4 vCPUs (AMD EPYC)"}, {"method": "rev-vdW-DF2", "program": "VASP 6.6.1", "values": {"formation energy": -0.572}, "volume_above_measured_percent": 0.2}, {"method": "revPBE+D3", "program": "our DFT code", "values": {"formation energy": -0.554}, "volume_above_measured_percent": -2.3, "vCPU_hours": 0.052, "longest_run": "Our DFT code, revPBE+D3 relaxation (6 atoms, 243 k-points, 5 steps): 10 s on 4 vCPUs (AMD EPYC)"}, {"method": "rVV10", "program": "VASP 6.6.1", "values": {"formation energy": -0.543}, "volume_above_measured_percent": 5.0}, {"method": "vdW-DF-cx", "program": "VASP 6.6.1", "values": {"formation energy": -0.591}, "volume_above_measured_percent": -2.5}, {"method": "vdW-DF2", "program": "VASP 6.6.1", "values": {"formation energy": -0.531}, "volume_above_measured_percent": 14.2}, {"method": "vdW-DF3-opt2", "program": "VASP 6.6.1", "values": {"formation energy": -0.577}, "volume_above_measured_percent": -0.3}], "meta-GGAs": [{"method": "LAK", "program": "VASP 6.6.1", "values": {"formation energy": -0.45}, "volume_above_measured_percent": 5.8}, {"method": "MS2", "program": "VASP 6.6.1", "values": {"formation energy": -0.531}, "volume_above_measured_percent": -1.4}, {"method": "revTPSS", "program": "VASP 6.6.1", "notes": ["In our tests this functional took one or more elements, which it isn't run on, to energies that seem too low by over 0.1 eV per atom. A compound could do the same."], "values": {"formation energy": -0.607}, "volume_above_measured_percent": -1.4}, {"method": "r²SCAN", "program": "our DFT code", "values": {"formation energy": -0.582, "cohesive energy": 3.85}, "volume_above_measured_percent": 0.9, "vCPU_hours": 0.058, "longest_run": "Our DFT code, r²SCAN single point with band energies (6 atoms, 256 k-points, bands at 128 k-points): 13 s on 4 vCPUs (AMD EPYC)"}, {"method": "r²SCAN", "program": "VASP 6.6.1", "values": {"formation energy": -0.584, "cohesive energy": 3.84}, "volume_above_measured_percent": 1.1}, {"method": "r²SCAN", "program": "ABINIT 10.8.3", "values": {"formation energy": -0.57}, "volume_above_measured_percent": 1.9}, {"method": "r²SCAN+D3", "program": "our DFT code", "values": {"formation energy": -0.602}, "volume_above_measured_percent": -1.0, "vCPU_hours": 0.061, "longest_run": "Our DFT code, r²SCAN+D3 single point with band energies (6 atoms, 256 k-points, bands at 128 k-points): 13 s on 4 vCPUs (AMD EPYC)"}, {"method": "r²SCAN+D4", "program": "our DFT code", "values": {"formation energy": -0.58}, "volume_above_measured_percent": -0.2, "vCPU_hours": 0.061, "longest_run": "Our DFT code, r²SCAN+D4 relaxation (6 atoms, 243 k-points, 5 steps): 13 s on 4 vCPUs (AMD EPYC)"}, {"method": "r²SCAN+rVV10", "program": "our DFT code", "values": {"formation energy": -0.61, "cohesive energy": 4.06}, "volume_above_measured_percent": -0.9, "vCPU_hours": 0.061, "longest_run": "Our DFT code, r²SCAN+rVV10 single point with band energies (6 atoms, 256 k-points, bands at 128 k-points): 14 s on 4 vCPUs (AMD EPYC)"}, {"method": "r²SCAN-L", "program": "VASP 6.6.1", "notes": ["In our tests this functional took one or more elements, which it isn't run on, to energies that seem too low by over 0.1 eV per atom. A compound could do the same."], "values": {"formation energy": -0.557}, "volume_above_measured_percent": 0.8}, {"method": "SCAN", "program": "VASP 6.6.1", "values": {"formation energy": -0.581}, "volume_above_measured_percent": 0.6}], "hybrid functionals": [{"method": "B3LYP", "program": "our DFT code", "values": {"formation energy": -0.499}, "volume_above_measured_percent": 7.8, "vCPU_hours": 6.7, "longest_run": "Our DFT code, B3LYP relaxation (6 atoms, 64 k-points, 4 steps): 25 min on 16 vCPUs (Intel Xeon)"}, {"method": "HSE06", "program": "our DFT code", "values": {"formation energy": -0.516}, "volume_above_measured_percent": 1.1, "vCPU_hours": 4.3, "longest_run": "Our DFT code, HSE06 relaxation (6 atoms, 64 k-points, 3 steps): 16 min on 16 vCPUs (Intel Xeon)"}, {"method": "HSE06", "program": "VASP 6.6.1", "values": {"formation energy": -0.512}, "volume_above_measured_percent": 0.3}, {"method": "HSE06+D3", "program": "our DFT code", "values": {"formation energy": -0.603}, "volume_above_measured_percent": -5.1, "vCPU_hours": 3.5, "longest_run": "Our DFT code, HSE06+D3 relaxation (6 atoms, 64 k-points, 4 steps): 13 min on 16 vCPUs (Intel Xeon)"}, {"method": "HSEsol", "program": "our DFT code", "values": {"formation energy": -0.546}, "volume_above_measured_percent": -2.7, "vCPU_hours": 2.1, "longest_run": "Our DFT code, HSEsol relaxation (6 atoms, 64 k-points, 4 steps): 7.5 min on 16 vCPUs (AMD EPYC)"}, {"method": "PBE0", "program": "our DFT code", "values": {"formation energy": -0.514}, "volume_above_measured_percent": 0.7, "vCPU_hours": 1.7, "longest_run": "Our DFT code, PBE0 relaxation (6 atoms, 64 k-points, 4 steps): 6.2 min on 16 vCPUs (AMD EPYC)"}, {"method": "r²SCAN0", "program": "our DFT code", "values": {"formation energy": -0.549}, "volume_above_measured_percent": 0.2, "vCPU_hours": 3.8, "longest_run": "Our DFT code, r²SCAN0 relaxation (6 atoms, 64 k-points, 4 steps): 14 min on 16 vCPUs (AMD EPYC)"}, {"method": "r²SCANh", "program": "our DFT code", "values": {"formation energy": -0.57}, "volume_above_measured_percent": 1.0, "vCPU_hours": 4.0, "longest_run": "Our DFT code, r²SCANh relaxation (6 atoms, 64 k-points, 5 steps): 15 min on 16 vCPUs (AMD EPYC)"}]}, "without_a_value": [{"methods": ["OFR2 in VASP"], "why": "Our set-up doesn't run it."}]}